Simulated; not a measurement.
{"formula": "Rb4AgI5", "space_group": "I4", "property": "electric field gradients and quadrupole couplings", "method": {"name": "r²SCAN+rVV10", "program": "dft", "known_error": "In our tests on 74 crystals, 83 quadrupole couplings of various elements lay typically 10% from the measured ones, and within 25% four times in five, though small ones can be far off."}, "notes": ["The gradients are for atoms at rest. Vzz is the tensor's principal value of largest size. A coupling is the size of eQVzz/h, for the isotope's tabulated quadrupole moment Q (Stone, IAEA, INDC(NDS)-0833, 2021). A site's number counts its element's sites in the structure's order.", "Spin–orbit coupling is left out, which can move the gradients at and beside I. In our tests it moved some heavy elements' by next to nothing, and Bi's in Bi₂Se₃ by over half.", "The remaining notes are on the crystal's structure and ground state.", "r²SCAN+rVV10 puts Cu's and Ag's filled d levels too high, so such a compound's gap is typically 1 to 2 eV too narrow, and can close."], "caution": "Some of these results are doubtful; see the notes after them.", "values": {"sites": {"Rb": {"Vzz_1e21_V_per_m2": -1.76, "asymmetry": 0.83, "isotope": "87Rb", "quadrupole_coupling_size_MHz": 5.69, "highest_NQR_line_MHz": 3.16}, "Ag": {"Vzz_1e21_V_per_m2": -0.22, "asymmetry": 0.0}, "I1": {"Vzz_1e21_V_per_m2": 16.8, "asymmetry": 0.0, "Vzz_axis": "along c (towards a neighbouring Ag)", "isotope": "127I", "quadrupole_coupling_size_MHz": 279, "highest_NQR_line_MHz": 83.7}, "I2": {"Vzz_1e21_V_per_m2": 11.9, "asymmetry": 0.19, "Vzz_axis": "towards a neighbouring Ag", "isotope": "127I", "quadrupole_coupling_size_MHz": 199, "highest_NQR_line_MHz": 59.2}}}, "structure": {"cell": {"a": 11.063, "c": 7.21}, "sites": [["Rb", "8c", 0.0878, 0.3028, 0], ["Ag", "2a", 0, 0, 0.4258], ["I", "2a", 0, 0, 0.0262], ["I", "8c", 0.0906, 0.2642, 0.5008]], "relaxed_in": "r²SCAN+rVV10", "starting_structure": "a calculated one from the Alexandria database"}, "ground_state": {"method": "r²SCAN+rVV10", "program": "dft", "energy_above_hull_meV_per_atom": 59, "magnetic_order": "none"}, "notes_on_the_results": {"notes": ["By Löwdin's projections, I1's p orbital along the axis of Vzz holds 1.84 electrons, and the two across it 1.92 each on average; I2's p orbital along the axis of Vzz holds 1.86 electrons, and the two across it 1.92 each on average. These counts move charge from anions to cations, so they compare only between sites with like neighbours, and to about 0.03 electron. In our tests an imbalance of under 0.2 electron followed the gradient poorly.", "Where the asymmetry is near 1, Vzz's sign and axis say little."]}, "run_times": {"this_property": ["r²SCAN+rVV10 single point with electric field gradients (10 atoms, 96 k-points): 47 s on 4 vCPUs (Intel Xeon).", "r²SCAN+rVV10 single point (10 atoms, 96 k-points): 58 s on 4 vCPUs (Intel Xeon).", "Together these used 7.0 vCPU-minutes."]}}